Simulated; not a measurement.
{"formula": "BeAl2SiN4", "space_group": "I-42m", "property": "surface energy and band edges", "of": {"face": "(1 0 1)", "terminations": ["half a plane of Be, with N at 0.53 Å beneath it as cut", "half a plane of Be, with N at 0.53 Å beneath it as cut"]}, "method": {"name": "r²SCAN on a slab, with HSE06 for the band edges that are marked so", "program": "dft", "known_error": "In our tests on ten faces, ionisation energies were on average 0.4 eV off in HSE06 and 0.8 in r²SCAN, and up to 1.1 and 1.7 too low (MgO), and seven faces' affinities 0.3 and 0.4 eV off on average, and up to 0.9 and 1.2; the surface energy is untested."}, "notes": ["The band edges are the crystal's own, and leave out the face's states in the gap, which either side may hold.", "The cut leaves half of one plane on each side, and a face that ends in a whole plane can have very different values.", "The cut breaks 10.0 Al–N (1.87 Å) and 10.0 Be–N (1.82 Å) bonds per nm², for the two new faces together.", "The slab's two sides end in the same planes, but their atoms may lie differently, so its energy and stress are their means, and any pair of numbers has one for each.", "The slab is bare and stoichiometric. A learned potential (PET-OMat) chose its cut and starting positions, from which r²SCAN relaxed it, with its middle held. A reconstruction may have been missed.", "The remaining notes are on the crystal's structure and ground state.", "The gap in r²SCAN is typically 20 to 30% too narrow, by our tests."], "values": {"mean_surface_energy_J_per_m2": 3.05, "ionisation_energy_eV": [6.47, 6.55], "electron_affinity_eV": [2.43, 2.51], "ionisation_energy_hse06_eV": [7.0, 7.09], "electron_affinity_hse06_eV": [2.32, 2.41], "filled_surface_states_above_valence_top_eV": 1.26, "empty_surface_states_below_conduction_bottom_eV": 0.28, "mean_tensile_surface_stress_averaged_over_directions_N_per_m": -1.2, "outer_atoms_move_out_from_slab_middle_A": [{"Be": -0.44}, {"Be": -0.46}]}, "structure": {"cell": {"a": 4.22, "c": 8.446}, "sites": [["Be", "2a", 0, 0, 0], ["Al", "4d", 0, 0.5, 0.25], ["Si", "2b", 0, 0, 0.5], ["N", "8i", 0.2435, 0.2435, 0.3831]], "relaxed_in": "r²SCAN", "starting_structure": "a calculated one from the Alexandria database", "slab": {"atoms": 80, "thickness_A": 18.9, "surface_cell": {"a": 5.17, "b": 7.9, "gamma": 102.6}}}, "ground_state": {"method": "r²SCAN", "program": "dft", "energy_above_hull_meV_per_atom": 50, "magnetic_order": "none"}, "run_times": {"this_property": ["The learned potential PET-OMat, first guess at the structure, which DFT may not use (8 atoms): 7 s on 4 vCPUs (AMD EPYC).", "The learned potential PET-OMat, screening and relaxations of candidate slabs, 3 runs (at most 128 atoms): from 51 s (1 face) to 7.8 min (13 faces) on 16 vCPUs, summing to 9.6 min.", "r²SCAN single point, 9 runs: from 10 s (48 atoms, 16 k-points, cell with vacuum) to 2.9 min (80 atoms, 77 k-points, cell with vacuum) on 16 vCPUs (AMD EPYC), summing to 5.4 min.", "r²SCAN single point, 2 runs (cell with vacuum): 17 s (32 atoms, 9 k-points) and 31 s (56 atoms, 6 k-points) on 4 vCPUs (AMD EPYC).", "r²SCAN single point, 5 runs: from 4 s (8 atoms, 144 k-points) to 37 s (32 atoms, 16 k-points, cell with vacuum) on 4 vCPUs, summing to 94 s.", "r²SCAN relaxation in a fixed cell (32 atoms, 16 k-points, cell with vacuum, 5 steps): 9 s on 16 vCPUs (AMD EPYC).", "r²SCAN relaxation in a fixed cell (56 atoms, 8 k-points, cell with vacuum, 5 steps): 4 s on one H100 GPU.", "r²SCAN relaxation in a fixed cell, 4 runs (cell with vacuum): from 16 s (48 atoms, 16 k-points, 5 steps) to 32 s (80 atoms, 12 k-points, 6 steps) on 16 vCPUs (AMD EPYC), summing to 92 s.", "r²SCAN single point with band energies, 3 runs (cell with vacuum): from 47 s (48 atoms, 16 k-points, bands at 24 k-points) to 51 s (88 atoms, 10 k-points, bands at 21 k-points) on 16 vCPUs (AMD EPYC), summing to 2.4 min.", "r²SCAN single point with band energies, 2 runs (8 atoms, bands at 1 k-point): 5 s (75 k-points) and 5 s (5×5×5 k-mesh) on 4 vCPUs (AMD EPYC).", "HSE06 single point with band energies (8 atoms, 75 k-points, bands at 1 k-point): 8 s on 16 vCPUs (Intel Xeon 6975P-C).", "HSE06 single point, 3 runs (cell with vacuum): from 27 s (32 atoms, 9 k-points) to 51 s (56 atoms, 6 k-points) on 16 vCPUs, summing to 1.9 min.", "Together these used 5.8 vCPU-hours and 4 s of an H100.", "These runs were for 3 cuts of its faces together."]}}